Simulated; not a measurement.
{"formula": "CsCePdTe3", "space_group": "Cmcm", "property": "band gap", "method": {"name": "HSE06, without phonons or spin–orbit coupling", "program": "dft", "known_error": "In our tests HSE06 closed several narrow gaps, of up to 0.3 eV, and an optical one of 0.75 eV. A zero can also be false where the real crystal has a lower symmetry."}, "notes": ["The calculation keeps the crystal's symmetry, so it could miss a gap that needs orbitals or charges to order, or atoms to pair.", "The remaining notes are on the crystal's structure and ground state.", "r²SCAN leaves the 4f electron of trivalent Ce at the Fermi level, which can make an insulator a metal. A partly filled 4f shell has several states in r²SCAN, and a calculation can end in one that is up to 0.1 eV per atom above the lowest."], "values": {"band_gap_eV": 0.0, "band_gap_with_spin_orbit_eV": null}, "structure": {"cell": {"a": 4.195, "b": 17.355, "c": 11.403}, "sites": [["Cs", "4c", 0, 0.255, 0.25], ["Ce", "4a", 0, 0, 0], ["Pd", "4c", 0, 0.5309, 0.25], ["Te", "4c", 0, 0.9364, 0.25], ["Te", "8f", 0, 0.3754, 0.5584]], "relaxed_in": "r²SCAN+rVV10", "starting_structure": "a calculated one from the Alexandria database"}, "ground_state": {"method": "r²SCAN+rVV10", "program": "dft", "energy_above_hull_meV_per_atom": 104, "band_gap_eV": 0.0, "band_gap_with_spin_orbit_eV": 0.0, "magnetic_order": "none"}, "notes_on_the_results": {"notes": ["HSE06 with spin–orbit coupling wasn't run, since so plain a metal would have no gap with it either."]}, "run_times": {"this_property": ["HSE06 single point with band energies (12 atoms, 60 k-points, bands at 9 k-points): 5.7 min on 32 vCPUs (Intel Xeon).", "HSE06 single point (12 atoms, 60 k-points): 8.3 min on 32 vCPUs (Intel Xeon).", "Together these used 7.5 vCPU-hours."]}}